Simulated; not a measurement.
{"formula": "HgPaSnI6", "space_group": "P-31c", "property": "relaxed structure and formation energy", "method": {"name": "r²SCAN+rVV10", "program": "dft", "known_error": "On compounds of Pa to Cm in our tests, with or without rVV10, it missed over 50 measured formation enthalpies by 0.07 to 0.08 eV per atom and 147 volumes by 2.2% on average. Its competing phases and elements may have used any of our builds. Put on one zero, their energies agreed within 0.13 meV per atom in nine of ten, but about one magnetic run in fifty ended in another state."}, "notes": ["A learned potential took the relaxation's first steps, and DFT finished it. No distortion of lower symmetry was looked for, except any that an order of spins or orbitals brings, so the crystal may be unstable against one.", "The values with spin–orbit coupling rest on a further run, with no atom moved and the spins started along c. All the others leave it out. With Pa to Cm we haven't tested the coupling's effect on the formation energy against measurement, and it can differ much between functionals and between programs.", "The hull is built from a list of measured and predicted phases of these elements, in the same method. Most of those were relaxed by a learned potential and then loosely by DFT, which in a few left the potential's cell as it was.", "In our tests the cohesive energies of Th to Cm missed by up to 1 eV per atom.", "Our list of phases has no other structure of this formula, so none was compared.", "Few compounds of Pa have been made, so a missing competing phase is likelier than usual.", "A partly filled 5f shell has several states in r²SCAN, and a calculation can end in one that is up to 0.1 eV per atom above the lowest, with another gap and another ranking of the magnetic orders.", "The moments on protactinium are the spins alone, without the orbital moment, which opposes the spin and is usually as large or larger. The real moments on protactinium, and their order, may be quite different, or they may vanish.", "Protactinium has no stable isotope, so this crystal is radioactive.", "With spin–orbit coupling a gap in r²SCAN+rVV10 is usually too narrow, so it needn't be nearer the real one than the gap without.", "r²SCAN+rVV10 can choose the wrong magnetic order, or give one to a crystal that really has none."], "caution": "Some of these results are doubtful; see the notes after them.", "values": {"formation_energy_eV_per_atom": -0.74, "energy_above_hull_meV_per_atom": 58, "cohesive_energy_eV_per_atom": 2.94, "band_gap_eV": 1.15, "gap_is_direct": false, "least_direct_gap_eV": 1.16, "density_g_per_cm3": 5.2, "volume_Å3_per_atom": 46.51, "magnetic_order": "antiferromagnetic", "kind_of_order_is_decided_in_this_method": false, "net_moment_μB_per_formula_unit": 0.0, "formation_energy_with_spin_orbit_eV_per_atom": -0.717, "band_gap_with_spin_orbit_eV": 0.9, "dimensions_of_bonding": 3, "is_polar": false, "nearest_neighbours_Å": {"Pa–I": 3.04, "Sn–I": 3.15, "Hg–I": 3.56}, "neighbours": {"Hg": "6 I at 3.56 Å [HgI₆ octahedron]", "Pa": "6 I at 3.04 Å [PaI₆ octahedron, angles 86 to 96°]", "Sn": "6 I at 3.15 Å [SnI₆ octahedron, angles 82 to 96°]", "I": "1 Pa at 3.04 Å, 1 Sn at 3.15 Å and 1 Hg at 3.56 Å"}, "lowest_mixture_of_other_formulas": [{"formula": "PaI4", "space_group": "P2_1/c", "share_of_atoms": 0.556, "formation_energy_eV_per_atom": -1.122, "structure_is_by_analogy": true}, {"formula": "SnI2", "space_group": "P3m1", "share_of_atoms": 0.333, "formation_energy_eV_per_atom": -0.523, "structure_is_by_analogy": true}, {"formula": "Hg", "share_of_atoms": 0.111}], "energy_above_that_mixture_meV_per_atom": 58}, "structure": {"cell": {"a": 7.975, "c": 15.198}, "sites": [["Hg", "2b", 0, 0, 0], ["Pa", "2c", "1/3", "2/3", 0.25], ["Sn", "2d", "2/3", "1/3", 0.25], ["I", "12i", 0.0108, 0.373, 0.1326]], "relaxed_in": "r²SCAN+rVV10", "before_relaxation": {"source": "a calculated one from the Alexandria database", "space_group": "P-31c", "cell": {"a": 7.968, "c": 18.874}, "sites": [["Hg", "2b", 0, 0, 0], ["Pa", "2c", "1/3", "2/3", 0.25], ["Sn", "2d", "2/3", "1/3", 0.25], ["I", "12i", 0.0141, 0.3627, 0.1565]]}}, "notes_on_the_results": {"notes": ["The crystal's relaxation moved far from the starting structure.", "Through its 6 I, Hg shares corners with 6 Pa and 6 Sn. Through its 6 I, Pa shares edges with 3 Sn, and corners with 6 Hg. Through its 6 I, Sn shares edges with 3 Pa, and corners with 6 Hg.", "The crystal's strongest bonds, judged by their lengths, formed layers before its relaxation, and now form a three-dimensional network. A bond that joins them, Hg–I, has shortened from 4.09 to 3.56 Å.", "The formation energy is relative to solid Hg, tetragonal Pa, grey Sn and solid I₂.", "The magnetic order is undecided, since the lowest states are too close to rank with confidence. The spins lie 8.0 Å or more apart and hardly couple, so they would be paramagnetic at all but the lowest temperatures.", "The band gap is indirect, from Γ to L. The least direct gap lies at L. r²SCAN puts the filled 5f levels of protactinium too high and the empty ones too low, so the real gap may be much wider than r²SCAN's, as it was by 1.5 to 2 eV in our tests of three dioxides.", "Its band edges weren't searched for again with spin–orbit coupling, so its gap with that may be too wide."]}, "run_times": {"relaxation_and_ground_state": ["The learned potential PET-MAD, first guess at the structure, which DFT may not use (18 atoms): 10 s on 4 vCPUs (AMD EPYC).", "r²SCAN+rVV10 single point, 5 runs (18 atoms): from 19 s (12 k-points, light settings) to 53 s (12 k-points, spin-polarised) on 4 vCPUs (Intel Xeon), summing to 3.0 min.", "r²SCAN+rVV10 single point, 11 runs (spin-polarised, light settings): from 15 s (18 atoms, 32 k-points) to 80 s (36 atoms, 24 k-points) on 16 vCPUs, summing to 6.5 min.", "r²SCAN+rVV10 relaxation, 4 runs (18 atoms, spin-polarised): from 23 s (12 k-points, 2 steps) to 63 s (12 k-points, 10 steps) on 16 vCPUs (Intel Xeon), summing to 2.7 min.", "r²SCAN+rVV10 single point with band energies, 3 runs (18 atoms, spin-polarised): from 43 s (12 k-points, bands at 9 k-points) to 87 s (75 k-points, bands at 23 k-points) on 16 vCPUs (Intel Xeon), summing to 3.3 min.", "r²SCAN+rVV10+SOC single point with band energies (18 atoms, 12 k-points, bands at 9 k-points): 65 s on 16 vCPUs (Intel Xeon).", "Together these used 3.8 vCPU-hours."]}}